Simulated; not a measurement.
{"material": "amorphous Ge₂₄As₁₀Te₄₂Se₂₄", "nominal_atomic_percent": {"As": 10.0, "Ge": 24.0, "Se": 24.0, "Te": 42.0}, "how_its_cells_were_made": "A learned potential (a NEP) cooled 6 melts of about 100 atoms (starting temperature 1200 K) at 0.7 K/ps, under 0.3 GPa, and another, PET-MAD, annealed them. VASP, in r²SCAN+rVV10 without spin, then relaxed each glass's atoms and volume at 0 K. The melts were cooled under a load, which was chosen to bring six trial glasses near their measured densities. So fast a quench leaves more disorder than a real glass has, and the composition may really crystallise or unmix.", "cells": 6, "density": {"method": "The volume that VASP's r²SCAN+rVV10 gave after the learned potential's quench.", "known_error": "It was about 4% under the measured density in 32 chalcogenide glasses and films.", "g_per_cm3": 4.95}, "thermal_conductivity": {"method": "Calculated by the harmonic theory of Allen and Feldman, in r²SCAN+rVV10 without spin, by our plane-wave PAW DFT code. That relaxed each cell's atoms again at its volume, to 0.003 eV/Å, and found its force constants by perturbation theory, at 300 eV and Γ. They were interpolated to 4×4×4 wavevectors, with the long-ranged forces of the Born charges. Those forces are left out in cell 1, where the filled and empty levels at that k-point, which may be a defect's, lie within 0.5 eV, and the levels there are smeared by 0.05 eV. A mode's diffusivity sums its couplings to the others by the heat flux, and we gave that sum's delta function a Gaussian's standard deviation of 0.33 meV, which is four spacings of the lower half of the modes. The modes have Bose–Einstein statistics, and the structure is frozen at every temperature. Anharmonicity, the long free paths of sound waves, any electrons' heat and a film's interfaces are left out.", "known_error": "It usually reads low, and it failed its check on changes. For about 35 chalcogenide glasses and films at room temperature, it gave a median of about 0.75 of the measured value, and 0.6 to 1.15 for eight in ten. Most bulk selenides read about 0.7, as did Ge₂Sb₂Te₅, the best-measured film, while one laboratory's films and two Te-rich glasses mostly read high. It followed the changes among bulk Ge–Ga–Se glasses, but among like tellurides it did worse than assuming none. Other temperatures are unchecked, and many such glasses soften or crystallise below 600 K.", "numerical_tests": "In tests on about ten chalcogenide cells, another k-point moved the value at 300 K by up to 4%, and the recommended 500 eV by about 1% at most. Leaving out the Born charges' forces lowered it by 2 to 6%. VASP's force constants, with our own sum, gave 7% more in one cell. Twice the atoms moved GeSe₂'s by −1 ± 3%.", "cautions": ["Some of these results are doubtful; see the notes after them."], "at_300_k_w_per_m_k": 0.128, "its_standard_error_over_the_cells": 0.002, "by_cell_at_300_k_w_per_m_k": {"1": 0.135, "2": 0.129, "3": 0.131, "4": 0.121, "5": 0.13, "6": 0.123}, "thermal_diffusivity_at_300_k_mm2_per_s": 0.106, "by_temperature_w_per_m_k": {"100 K": 0.12, "150 K": 0.125, "200 K": 0.127, "250 K": 0.128, "300 K": 0.128, "400 K": 0.129, "500 K": 0.129, "600 K": 0.129}, "notes_on_the_results": {"cautions": ["In cell 2, some interpolated modes away from Γ are imaginary, and are left out."]}}, "minimum_thermal_conductivity": {"method": "Cahill and Pohl's formula, for comparison, with the speeds of sound from Voigt's averages of VASP's r²SCAN+rVV10 elastic constants. For those a learned potential proposed how the ions follow a strain.", "known_error": "It reads high. For about 35 chalcogenides, the value at 300 K was a median 1.3 times the measured one, and 1.1 to 2.1 for eight in ten. Such cells' Young's moduli average about 14% under the measured ones, so the speeds are probably a little low.", "longitudinal_and_transverse_speeds_km_per_s": [2.21, 1.2], "at_300_k_w_per_m_k": 0.25, "at_high_temperature_w_per_m_k": 0.25}, "thermodynamics": {"method": "Our harmonic sums over the same r²SCAN+rVV10 modes of our DFT code, at constant volume.", "known_error": "They weren't checked against measurements. They leave out anharmonicity, expansion, the glass transition and the configurational entropy.", "heat_capacity_j_per_g_k": {"100 K": 0.19, "150 K": 0.22, "200 K": 0.234, "250 K": 0.241, "300 K": 0.246, "400 K": 0.25, "500 K": 0.252, "600 K": 0.253}, "vibrational_entropy_at_300_k_j_per_k_and_mole_of_atoms": 44.5, "zero_point_energy_mev_per_atom": 23.3}, "vibrations": {"method": "Our sums over the same harmonic r²SCAN+rVV10 modes and Allen–Feldman diffusivities of our DFT code, with the cells pooled. A participation ratio is 1 where all atoms share a mode's energy equally.", "known_error": "They weren't checked against measurements. In four cells of various glasses, VASP's wavenumbers agreed within about 5 cm⁻¹ (root mean square). So small a cell describes the lowest band poorly, and overstates a localised mode's participation ratio.", "columns": ["per cent of the modes", "their mean diffusivity in mm²/s", "per cent of the conductivity at 300 K", "their mean participation ratio at Γ", "per cent of the infrared intensity at Γ, by the Born charges of cells 2, 3, 4, 5 and 6"], "by_wavenumber_per_cm": {"0 to 20": [3.1, 0.457, 14.1, 0.38, 0.6], "20 to 40": [10.4, 0.265, 27.1, 0.42, 1.9], "40 to 60": [12.7, 0.184, 23.1, 0.42, 3.8], "60 to 80": [13.2, 0.133, 17.2, 0.43, 5.6], "80 to 100": [11.0, 0.089, 9.6, 0.38, 6.1], "100 to 120": [6.4, 0.046, 2.8, 0.25, 6.2], "120 to 140": [4.2, 0.023, 0.9, 0.14, 6.1], "140 to 160": [4.5, 0.017, 0.7, 0.12, 6.6], "160 to 180": [5.8, 0.014, 0.8, 0.1, 7.5], "180 to 200": [4.9, 0.011, 0.5, 0.08, 5.7], "200 to 220": [5.1, 0.013, 0.6, 0.08, 9.7], "220 to 240": [6.2, 0.019, 1.0, 0.1, 15.0], "240 to 260": [5.7, 0.018, 0.9, 0.1, 13.1], "260 to 280": [4.2, 0.012, 0.5, 0.08, 7.0], "280 to 300": [2.1, 0.009, 0.2, 0.07, 4.4], "300 to 320": [0.4, 0.003, 0.0, 0.05, 0.8]}}, "dielectric_response": {"method": "Perturbation theory in r²SCAN+rVV10 by our DFT code, on one shifted k-point, with the ions' part from the harmonic modes at Γ. One soft mode can dominate that part in a cell, so these are medians over cells 2, 3, 4, 5 and 6.", "known_error": "These weren't checked against measurements, and defect levels in a quenched cell's gap can inflate them. In 99 chalcogenide cells the electronic constant was a median 6% above that of a method in VASP, and the static one 9%. In cells 2, 3, 4, 5 and 6, the program warned that the k-points may be too few for this response.", "electronic_dielectric_constant": 11.4, "static_dielectric_constant": 19.6, "mean_born_charges_e": {"As": 1.05, "Ge": 2.27, "Se": -1.59, "Te": -0.57}}, "run_times": ["r²SCAN+rVV10 relaxation, perturbation theory and Allen–Feldman sums in our DFT code (100 atoms): 1,082 s on 16 vCPUs (AMD EPYC).", "r²SCAN+rVV10 relaxation, perturbation theory with a field and Allen–Feldman sums in our DFT code, 5 runs (100 atoms): 2,716 to 3,085 s each on 16 vCPUs (AMD EPYC)."]}